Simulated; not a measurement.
{"formula": "ZnN2H4Te", "space_group": "P2_1", "property": "effective masses", "method": {"name": "r²SCAN+rVV10 without spin–orbit coupling or phonons, as the bare bands' conductivity masses, averaged over each edge's carriers at 300 K", "program": "The DFT code and BoltzTraP2 26.3.1", "known_error": "In our tests against HSE06 with spin–orbit coupling, r²SCAN's mean masses were 8% off for the electrons of 12 semiconductors and 13% off for the holes of nine, which were mostly too light."}, "notes": ["The layers lie in the ab plane.", "A carrier's mass is the harmonic mean over directions.", "The distance to the next band is the least at one k-point, among the states within 0.1 eV of the edge.", "Spin–orbit coupling on its heavy atoms can change the masses markedly.", "Values are capped at 50 mₑ. A heavier mass is only rough, and the interpolation's noise can make it far too light.", "The remaining notes are on the crystal's structure and ground state.", "The gap in r²SCAN+rVV10 is typically 20 to 30% too narrow, by our tests."], "structure": {"cell": {"a": 4.188, "b": 6.849, "c": 7.224, "beta": 99.5}, "sites": [["Zn", "2a", 0.2317, 0, 0.4484], ["N", "2a", 0.165, 0.8788, 0.1809], ["N", "2a", 0.3928, 0.9531, 0.0681], ["H", "2a", 0.0718, 0.3983, 0.8819], ["H", "2a", 0.203, 0.7319, 0.1967], ["H", "2a", 0.2943, 0.9363, 0.9297], ["H", "2a", 0.4053, 0.1002, 0.0921], ["Te", "2a", 0.2148, 0.3742, 0.3699]], "relaxed_in": "r²SCAN+rVV10", "starting_structure": "a measured one from the Crystallography Open Database"}, "values": {"electron_mass_mₑ": 0.48, "electron_masses_by_direction_mₑ": {"at 4° from the normal to the bc plane": 0.29, "along b": 0.42, "at 4° from c": 2.1}, "electron_mass_within_layers_mₑ": 0.36, "electron_density_of_states_mass_mₑ": 0.82, "effective_density_of_conduction_states_at_300_K_per_cm3": 1.9e+19, "conduction_bottom_at": "Γ", "distance_to_the_next_conduction_band_eV": 0.25, "hole_mass_mₑ": 0.46, "hole_masses_by_direction_mₑ": {"along a": 0.18, "along b": 0.94, "normal to the ab plane": "over 50"}, "hole_mass_within_layers_mₑ": 0.3, "hole_density_of_states_mass_mₑ": 1.8, "effective_density_of_valence_states_at_300_K_per_cm3": 5.8e+19, "valence_top_at": "Γ", "distance_to_the_next_valence_band_eV": 0.61}, "ground_state": {"method": "r²SCAN+rVV10", "program": "dft", "energy_above_hull_meV_per_atom": 134, "magnetic_order": "none"}, "notes_on_the_results": {"notes": ["Holes, whose edge lies at Γ: 0.18 mₑ along a, 0.94 along b and 710 normal to the ab plane, with a harmonic mean of 0.46. Within the layers the mass runs from 0.18 mₑ along a to 0.94 along b, with a harmonic mean of 0.30. Their density-of-states mass, with all bands and valleys, is 1.75 mₑ. At the edge's own wavevector, the next band lies 0.75 eV lower. Among the states within 0.1 eV of the edge, that vertical distance falls to about 0.61 eV."]}, "run_times": {"this_property": ["r²SCAN+rVV10 single point with band energies, 5 runs (16 atoms, 54 k-points): from 8 s (bands at 84 k-points) to 15 s (bands at 320 k-points) on 16 vCPUs (AMD EPYC), summing to 64 s.", "r²SCAN+rVV10 single point with band energies (16 atoms, 54 k-points, bands at 1 k-point): 12 s on 4 vCPUs (AMD EPYC).", "BoltzTraP2, band interpolation and Boltzmann transport (16 atoms, 3 bands, 597 irreducible k-points): 6 s on 4 vCPUs (Intel Xeon).", "Together these used 18 vCPU-minutes."]}}